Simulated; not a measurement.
{"property": "migration barrier, by several methods", "host": "CaF2", "host_structure": "fluorite-type", "defect": "interstitial B", "charge": 3, "unpaired_electrons": 0, "definition": "The highest point of the lowest path that was found on which the guest can travel without end in at least one direction, counted from the defect's lowest form (a form is a relaxed local minimum), at a fixed charge and spin. As for diffusion in equilibrium, the path needn't pass through that form, though a guest that starts there has to get out of it first. The guest may take a host atom's site while that atom stays beside it (within 3.3 Å for the lowest form, unless the path has a lower one, and about 4.7 Å on the way, or 0.3 Å more in the larger cell). It leaves out the energy to form the defect, and any trapping at others. That path is r²SCAN's, for travel in all three dimensions. A rough first look in r²SCAN tried the charges +3, +1 and −1. This one was taken as the lowest of those over part of the gap. It needn't be the stable one at a given Fermi level.", "in_every_method": "The structures are r²SCAN's, in fixed supercells on the host's r²SCAN lattice, and the other methods' values are at those. A method shares the doubts of those that it builds on. There is no zero-point, thermal or spin–orbit term, and the two functionals have no added dispersion term. The values are for supercells with no spin polarisation, and a state with opposite moments on two parts of the defect can be lower. A charged cell has a uniform background, and no correction, which would nearly cancel in a barrier.", "check_against_measurements": "Only the two functionals were set against measurements of anything like this defect. The search can miss a lower form or path, which no later method would mend, and a measured barrier can include trapping or be along a harder direction.", "methods": [{"method": "r²SCAN", "program": "dft", "how": "Plane-wave PAW DFT, on the host's r²SCAN lattice, with the supercell fixed and all atoms free. Forms were relaxed from many starts and joined by climbing-image elastic bands, in r²SCAN at 420 eV, in 81 sites with one mean-value k-point. The search then went on from its low forms and hops in 324 sites with the Γ point. In all it took 194 relaxations and 205 bands in r²SCAN. r²SCAN's barrier is from single points on the deciding structures, at 520 eV with one mean-value k-point. Those runs were made earlier, and aren't among the times below.", "known_error": "It missed 10 loosely measured barriers of interstitials, most in nitrides, by 0.43 eV on average (at worst 1.15 too low).", "doubts": ["Some of these results are doubtful; see the notes after them."], "barrier_eV": 0.83, "notes_on_the_results": {"doubts": ["1 of the search's elastic bands or relaxations gave no result, which could hide a lower path."]}}, {"method": "HSE06", "program": "dft", "how": "r²SCAN's value, plus the change from r²SCAN to HSE06 in self-consistent single points, in 81 sites at 520 eV with one mean-value k-point.", "known_error": "With its own structures it did about as well as r²SCAN on those.", "barrier_eV": 0.85}, {"method": "RPA+ on r²SCAN's orbitals", "program": "dft", "how": "r²SCAN's value, plus the change from r²SCAN to exact exchange with random-phase correlation and a local short-range correction, evaluated once on r²SCAN's orbitals. That is for the whole cell of 81 sites at 500 eV, without the cores' correlation, at the one k-point (½, ½, 0).", "known_error": "It wasn't checked on this sort of defect, and was no nearer than r²SCAN to other guests' measured barriers. Another k-point moved its change by up to 0.24 eV in a test with a small gap, and by 0.03 or less in four others.", "barrier_eV": 0.88, "each_run_with_its_scf": ["15.3 minutes on 32 vCPUs, with 21 GiB", "15.3 minutes on 32 vCPUs, with 21 GiB"]}, {"method": "RPA+ on HSE06's orbitals", "program": "dft", "how": "HSE06's value, plus the change from HSE06 to exact exchange with random-phase correlation and a local short-range correction, evaluated once on HSE06's orbitals. That is for the whole cell of 81 sites at 500 eV, without the cores' correlation, at the one k-point (½, ½, 0).", "known_error": "It wasn't checked on this sort of defect, and was no nearer than r²SCAN to other guests' measured barriers. Other k-points moved its change by up to 0.05 eV in five hops in Si and Ge.", "barrier_eV": 0.88, "each_run_with_its_scf": ["21.5 minutes on 32 vCPUs, with 30 GiB", "20.7 minutes on 32 vCPUs, with 30 GiB"]}, {"method": "CCSD(T) embedded in RPA+", "program": "dft", "how": "The value in RPA+ on HSE06's orbitals, plus the change when coupled cluster with singles, doubles and perturbative triples replaces it for a region around the defect, in the same cell and at the same k-point. It keeps about 8 to 11 virtual natural orbitals for each occupied one, with an MP2 correction for more. The rest of the crystal stays in RPA+.", "known_error": "It wasn't checked on this sort of defect, and was no nearer than r²SCAN to other guests' measured barriers. A larger region or more virtual orbitals moved it by up to 0.03 eV in five simple closed-shell hops.", "why_null": "It wasn't run, since a region of whole shells, with all the nearest neighbours of the atoms that change, would have over about 48 occupied orbitals, the limit that was set for these machines' memory.", "barrier_eV": null}], "structures": {"about": "r²SCAN's places in the smaller cell, in Å, of the atoms near the change, at the minimum and then at the saddle, where like atoms are paired by nearness. The saddle needn't lie beside the minimum, so the arrows needn't show a single hop, and an atom's periodic image may be nearer to the guest than the place that is shown.", "unit_cell_ang": [[5.439, 0.0, 0.0], [0.0, 5.439, 0.0], [0.0, 0.0, 5.439]], "supercell_ang": [[0.0, 8.158, 8.158], [8.158, 0.0, 8.158], [8.158, 8.158, 0.0]], "atoms": ["B 0.00 0.00 0.00 → 0.32 -0.79 -0.16", "F -0.24 -0.25 1.36 → -0.39 -0.22 2.59", "F -0.32 4.79 -0.32 → -0.17 3.79 -0.16", "F -0.25 1.36 -0.24 → -0.55 0.30 0.09", "F -0.78 -0.78 -0.78 → -0.45 -1.75 -0.83", "F -0.33 -3.13 -0.32 → 0.81 -1.39 0.95", "F 1.36 -0.24 -0.25 → 1.40 -0.23 -0.85", "Ca 1.10 3.80 -1.78 → 1.17 3.75 -1.82", "Ca -1.78 3.80 1.10 → -1.85 3.76 1.18", "Ca -1.78 1.10 3.80 → -1.73 1.05 3.81", "Ca 1.04 -1.92 -1.92 → 1.25 -1.92 -2.36", "Ca 1.03 -4.43 1.03 → 1.09 -4.46 1.11", "Ca 1.10 -1.77 3.80 → 1.00 -1.66 3.77", "Ca 1.44 1.45 1.44 → 1.13 1.27 1.38", "Ca -1.70 -4.44 -1.70 → -1.77 -4.48 -1.77", "Ca -1.92 -1.92 1.04 → -1.89 -1.69 1.25", "Ca -1.92 1.04 -1.92 → -1.84 1.01 -1.83", "F -3.13 -0.32 -0.32 → -3.03 -0.38 -0.33", "F -0.33 -0.32 -3.13 → -0.30 -0.37 -3.04", "F 2.37 -0.28 2.37 → 2.48 -0.22 2.33", "Ca 1.01 6.45 1.01 → 1.07 6.48 1.06", "F -0.38 -2.89 2.41 → -0.42 -3.10 2.34", "Ca -1.73 6.42 -1.73 → -1.80 6.51 -1.74", "F -0.32 -0.32 4.80 → -0.35 -0.33 5.20", "F 2.40 -2.89 -0.38 → 2.28 -2.94 -0.55", "F -0.28 2.37 2.37 → -0.39 2.44 2.41", "F 2.37 -3.05 2.37 → 2.36 -3.05 2.37", "F -0.32 -5.83 -0.32 → -0.33 -5.58 -0.32", "F -0.38 -3.09 -3.10 → -0.35 -3.17 -3.12", "F -2.89 -0.38 2.41 → -3.10 -0.30 2.41", "F -0.36 5.09 2.38 → -0.37 5.16 2.33", "F 2.38 5.09 -0.36 → 2.42 5.09 -0.39", "F -0.30 5.12 -3.04 → -0.31 5.12 -2.96", "F -3.04 5.12 -0.29 → -3.01 5.12 -0.28", "F -3.10 -3.09 -0.37 → -2.87 -3.09 -0.27", "F 2.37 2.37 -0.28 → 2.34 2.23 -0.28", "F -2.89 2.41 -0.38 → -2.93 2.35 -0.34", "F -0.38 2.41 -2.89 → -0.33 2.34 -2.92", "F -0.43 7.72 -0.43 → -0.45 7.68 -0.28", "Ca 3.79 -1.77 1.10 → 3.76 -1.75 1.10", "F -3.10 -0.37 -3.10 → -3.06 -0.34 -3.09"]}, "run_times": ["r²SCAN single point, in the DFT code, 2 runs (82 atoms): 7 to 8 s each on 16 vCPUs (AMD EPYC).", "HSE06 single point, in the DFT code, 2 runs (82 atoms): 45 s each on 16 vCPUs (AMD EPYC).", "RPA+ single point on r²SCAN's orbitals, in the DFT code, 2 runs (82 atoms): 917 to 918 s each on 32 vCPUs (AMD EPYC).", "RPA+ single point on HSE06's orbitals, in the DFT code, 2 runs (82 atoms): 1,242 to 1,290 s each on 32 vCPUs (AMD EPYC)."]}